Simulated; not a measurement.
{"formula": "LiMgPaS4", "space_group": "Imma", "property": "relaxed structure and formation energy", "method": {"name": "r²SCAN", "program": "dft", "known_error": "On compounds of Pa to Cm in our tests, with or without rVV10, it missed over 50 measured formation enthalpies by 0.07 to 0.08 eV per atom and 147 volumes by 2.2% on average. Its competing phases and elements may have used any of our builds. Put on one zero, their energies agreed within 0.13 meV per atom in nine of ten, but about one magnetic run in fifty ended in another state."}, "notes": ["A learned potential took the relaxation's first steps, and DFT finished it. No distortion of lower symmetry was looked for, except any that an order of spins or orbitals brings, so the crystal may be unstable against one.", "The values with spin–orbit coupling rest on a further run, with no atom moved. All the others leave it out. With Pa to Cm we haven't tested the coupling's effect on the formation energy against measurement, and it can differ much between functionals and between programs.", "The hull is built from a list of measured and predicted phases of these elements, in the same method. Most of those were relaxed by a learned potential and then loosely by DFT, which in a few left the potential's cell as it was.", "In our tests the cohesive energies of Th to Cm missed by up to 1 eV per atom.", "A label such as S1 counts that element's sites, in the structure's order.", "The formation energy is relative to bcc Li, hcp Mg, tetragonal Pa and orthorhombic S₈.", "Our list of phases has no other structure of this formula, so none was compared.", "Few compounds of Pa have been made, so a missing competing phase is likelier than usual.", "Protactinium has no stable isotope, so this crystal is radioactive.", "The gap in r²SCAN is typically 20 to 30% too narrow, by our tests.", "With spin–orbit coupling a gap in r²SCAN is usually too narrow, so it needn't be nearer the real one than the gap without."], "structure": {"cell": {"a": 7.518, "b": 8.133, "c": 10.457}, "sites": [["Li", "4e", 0, 0.25, 0.6521], ["Mg", "4c", 0.25, 0.25, 0.25], ["Pa", "4a", 0, 0, 0], ["S", "8h", 0, 0.0288, 0.2464], ["S", "8i", 0.2332, 0.25, 0.9953]], "relaxed_in": "r²SCAN", "before_relaxation": {"source": "a calculated one from the Alexandria database", "space_group": "Imma", "cell": {"a": 7.553, "b": 8.156, "c": 10.499}, "sites": [["Li", "4e", 0, 0.25, 0.6518], ["Mg", "4c", 0.25, 0.25, 0.25], ["Pa", "4a", 0, 0, 0], ["S", "8h", 0, 0.0288, 0.2461], ["S", "8i", 0.2318, 0.25, 0.9944]]}}, "values": {"formation_energy_eV_per_atom": -1.707, "energy_above_hull_meV_per_atom": 15, "cohesive_energy_eV_per_atom": 4.78, "band_gap_eV": 2.0, "gap_is_direct": false, "least_direct_gap_eV": 2.06, "density_g_per_cm3": 4.06, "volume_Å3_per_atom": 22.84, "magnetic_order": "none", "formation_energy_with_spin_orbit_eV_per_atom": -1.717, "band_gap_with_spin_orbit_eV": 1.82, "least_direct_gap_with_spin_orbit_eV": 1.84, "dimensions_of_bonding": 3, "is_polar": false, "nearest_neighbours_Å": {"Li–S": 2.5, "Pa–S": 2.59, "Mg–S": 2.6}, "neighbours": {"Li": "4 S (2 at 2.50 and 2 at 2.53 Å) [LiS₄ tetrahedron, angles 105 to 130°]", "Mg": "6 S (4 at 2.60 and 2 at 2.67 Å) [MgS₆ octahedron]", "Pa": "6 S (2 at 2.59 and 4 at 2.69 Å) [PaS₆ octahedron, angles 82 to 98°]", "S1": "1 Li at 2.50 Å, 1 Pa at 2.59 Å and 2 Mg at 2.60 Å", "S2": "1 Li at 2.53 Å, 1 Mg at 2.67 Å and 2 Pa at 2.69 Å"}, "shortest_distances_of_other_pairs_Å": {"Mg–Mg": 3.76, "Mg–Pa": 3.81}, "lowest_mixture_of_other_formulas": [{"formula": "Li3Mg2PaS6", "space_group": "C2/m", "share_of_atoms": 0.571, "formation_energy_eV_per_atom": -1.703, "structure_is_from": "Alexandria"}, {"formula": "Pa2S5", "space_group": "C2/c", "share_of_atoms": 0.333, "formation_energy_eV_per_atom": -1.766, "structure_is_from": "Alexandria"}, {"formula": "MgS", "space_group": "Fm-3m", "share_of_atoms": 0.095, "formation_energy_eV_per_atom": -1.677, "structure_is_from": "the Materials Project"}], "energy_above_that_mixture_meV_per_atom": 15}, "notes_on_the_results": {"notes": ["Through its 4 S, Li shares corners with 6 Mg and 6 Pa. Through its 6 S, Mg shares edges with 2 Mg and 4 Pa, and corners with 6 Li. Through its 6 S, Pa shares edges with 4 Mg and 2 Pa, and corners with 6 Li.", "No moments survive from a start with parallel spins.", "The band gap is indirect, from a point near k = (0.6, 0.2, 0) to Γ. The least direct gap lies at the zone-boundary point k = (0, 0, 1). Here k is in the reciprocal axes of the conventional cell."]}, "run_times": {"relaxation_and_ground_state": ["The learned potential PET-MAD, first guess at the structure, which DFT may not use (14 atoms): 13 s on 4 vCPUs (AMD EPYC).", "r²SCAN single point, 3 runs (14 atoms): from 13 s (3×3×3 k-mesh) to 24 s (3×3×3 k-mesh, spin-polarised) on 4 vCPUs (Intel Xeon), summing to 59 s.", "r²SCAN relaxation (14 atoms, 3×3×3 k-mesh, 7 steps): 22 s on 4 vCPUs (Intel Xeon).", "r²SCAN single point with band energies (14 atoms, 3×3×3 k-mesh, bands at 55 k-points): 9 s on 16 vCPUs (Intel Xeon).", "r²SCAN single point with band energies (14 atoms, 3×3×3 k-mesh, bands at 15 k-points): 25 s on 4 vCPUs (Intel Xeon).", "r²SCAN+SOC single point with band energies, 2 runs (14 atoms, 3×3×3 k-mesh): 13 s (bands at 10 k-points) and 18 s (with a search for the band edges over many further k-points) on 16 vCPUs (Intel Xeon).", "Together these used 19 vCPU-minutes."]}}